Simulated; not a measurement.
{"formula": "CaSiO3", "space_group": "Pm-3m", "property": "relaxed structure and formation energy", "method": {"name": "r²SCAN", "program": "dft", "known_error": "On oxides and halides in our tests, it missed measured formation enthalpies by 0.07 eV per atom and volumes by 1% on average. Its competing phases and elements may have used one too. Put on one zero, their energies agreed within 0.13 meV per atom in nine of ten, but about one magnetic run in fifty ended in another state."}, "notes": ["A learned potential took the relaxation's first steps, and DFT finished it. No distortion of lower symmetry was looked for, except any that an order of spins or orbitals brings, so the crystal may be unstable against one.", "The hull is built from a list of measured and predicted phases of these elements, in the same method. Most of those were relaxed by a learned potential and then loosely by DFT, which in a few left the potential's cell as it was.", "The formation energy is relative to fcc Ca, diamond Si and O₂ molecules.", "The gap in r²SCAN is typically 20 to 30% too narrow, by our tests."], "values": {"formation_energy_eV_per_atom": -3.082, "energy_above_hull_meV_per_atom": 195, "cohesive_energy_eV_per_atom": 6.14, "band_gap_eV": 4.89, "gap_is_direct": false, "least_direct_gap_eV": 5.97, "density_g_per_cm3": 4.24, "volume_Å3_per_atom": 9.11, "magnetic_order": "none", "dimensions_of_bonding": 3, "is_polar": false, "nearest_neighbours_Å": {"Si–O": 1.79, "Ca–O": 2.52}, "neighbours": {"Ca": "12 O at 2.52 Å [CaO₁₂ cuboctahedron]", "Si": "6 O at 1.79 Å [SiO₆ octahedron]", "O": "2 Si at 1.79 Å (180° apart) and 4 Ca at 2.52 Å"}, "shortest_distances_of_other_pairs_Å": {"Ca–Si": 3.09, "Ca–Ca": 3.57, "Si–Si": 3.57}, "lowest_mixture_of_other_formulas": [{"formula": "Ca3Si2O7", "space_group": "Ima2", "share_of_atoms": 0.8, "formation_energy_eV_per_atom": -3.306, "structure_is_from": "the Materials Project"}, {"formula": "SiO2", "space_group": "P3_221", "share_of_atoms": 0.2, "formation_energy_eV_per_atom": -3.021, "structure_is_from": "the Materials Project"}], "energy_above_that_mixture_meV_per_atom": 167}, "measured": ["Measured: density 4.258 g/cm³ (cubic perovskite, 298 K, zero-pressure value from equation-of-state fit, DAC X-ray diffraction).", "Measured: density 4.23 g/cm³ (perovskite, 298 K).", "Measured on CaSiO3 (β-wollastonite, P-1): formation enthalpy -390.9 kcal/mol.", "Measured on CaSiO3 (wollastonite, P-1): formation enthalpy -1630 kJ/mol (298 K, derived from reaction equilibria, phase equilibrium experiments).", "Measured on CaSiO3 (amorphous): formation enthalpy -377.9 kcal/mol (291 K, glass).", "Measured on CaSiO3 (P-1): volume 12.56 Å³/atom (diffraction).", "Measured on CaSiO3 (P-1): volume 13.23 Å³/atom (diffraction).", "Measured on CaSiO3 (P-1): volume 12.18 Å³/atom (diffraction)."], "structure": {"cell": {"a": 3.571}, "sites": [["Ca", "1a", 0, 0, 0], ["Si", "1b", 0.5, 0.5, 0.5], ["O", "3c", 0, 0.5, 0.5]], "relaxed_in": "r²SCAN", "before_relaxation": {"source": "a calculated one from the Materials Project", "space_group": "Pm-3m", "cell": {"a": 3.608}, "sites": [["Ca", "1a", 0, 0, 0], ["Si", "1b", 0.5, 0.5, 0.5], ["O", "3c", 0, 0.5, 0.5]]}}, "notes_on_the_results": {"notes": ["Through its 12 O, Ca shares faces with 6 Ca and 8 Si, and corners with 12 Ca. Through its 6 O, Si shares faces with 8 Ca, and corners with 6 Si (Si–O–Si 180°).", "The crystal lies 195 meV per atom above another structure of this formula, a measured one (COD 9005777) in space group P-1. That structure has a formation energy of −3.277 eV per atom and 13.2 Å³ per atom, and is listed with 30 atoms in its primitive cell. On its own mesh of k-points, that structure's gap is 5.6 eV in r²SCAN.", "No moments survive from a start with parallel spins.", "The band gap is indirect, from R to Γ. The least direct gap lies at Γ."]}, "run_times": {"relaxation_and_ground_state": ["r²SCAN single point, 2 runs (5 atoms): 4 s (256 k-points, spin-polarised) and 5 s (864 k-points) on 4 vCPUs (AMD EPYC).", "r²SCAN relaxation (5 atoms, 256 k-points, 4 steps): 3 s on 4 vCPUs (AMD EPYC).", "r²SCAN single point with band energies, 2 runs (5 atoms, 256 k-points): 3 s (bands at 55 k-points) and 5 s (bands at 4 k-points) on 4 vCPUs (AMD EPYC).", "Together these used 80 vCPU-seconds."]}}